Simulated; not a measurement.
{"formula": "TiNbGeC", "space_group": "P-6m2", "property": "optical response and colour of a metal", "method": {"name": "r²SCAN", "program": "dft", "known_error": "In our tests on 21 metals, its reflectance near 633 nm missed the measured one by 4 percentage points in the median, but by 19 to 28 in copper, TiN and AuAl₂, and in an earlier test by 38 in VN."}, "notes": ["The spectrum is that of independent particles, without local fields or spin–orbit coupling. The free electrons' damping isn't calculated, but taken as 0.1 eV. The transitions between bands are smeared by 0.1 eV, and their lifetimes, which would smooth peaks and dips, are left out.", "A reflectance is a flat surface's at normal incidence, and the colour is that of its mirror reflection in daylight. They and ε are means over polarisations. The film is free-standing and has that mean ε, and the sunlight is AM1.5G. The sphere is far smaller than the wavelength, and a value for a range is a mean over photon energy.", "The lowest plasmon is taken as the first energy at which ε₁ rises through zero with an ε₂ under 2, or under 5 if that zero is sharp. The strongest peak of energy loss can lie far higher. Over 8 eV ε₁ often grazes zero, so the plasmon can be many eV wide, and another zero could have counted. Its energy hasn't been tested against measurement."], "values": {"unscreened_plasma_energy_of_free_electrons_eV": 4.82, "least_unscreened_plasma_energy_over_polarisations_eV": 3.69, "polarisation_of_plasmon_and_onset": "across c", "lowest_plasmon_eV": 20.81, "interband_onset_eV": null, "reflectance_percent": {"450 nm": 46, "550 nm": 45, "633 nm": 49, "650 nm": 50}, "permittivity_at_633_nm": {"ε1": 1.2, "ε2": 17}, "interband_ε2": {"0.5 eV": 38, "0.75 eV": 35, "1 eV": 38, "1.25 eV": 28, "1.5 eV": 19, "2 eV": 16, "3 eV": 15, "5 eV": 13}, "colour_CIELAB": {"L*": 74, "a*": 2, "b*": 0, "C*": 2}, "sunlight_absorbed_by_an_opaque_piece_percent": 44, "daylight_through_a_10_nm_film_percent": 29, "width_of_hyperbolic_range_eV": 0.0, "absorption_of_a_small_sphere_in_water_um2_per_um3": {"400 to 700 nm": 14, "700 to 1350 nm": 6.1}, "mean_interband_ε2_from_800_to_2500_nm": 31}, "structure": {"cell": {"a": 3.126, "c": 13.029}, "sites": [["Ti", "2g", 0, 0, 0.3429], ["Nb", "2h", "1/3", "2/3", 0.1602], ["Ge", "1a", 0, 0, 0], ["Ge", "1d", "1/3", "2/3", 0.5], ["C", "2i", "2/3", "1/3", 0.2572]], "relaxed_in": "r²SCAN", "starting_structure": "a calculated one from the Open Quantum Materials Database"}, "ground_state": {"method": "r²SCAN", "program": "dft", "energy_above_hull_meV_per_atom": 31, "magnetic_order": "none"}, "notes_on_the_results": {"notes": ["The free electrons' plasma energy is 4.82 eV (5.3 across c and 3.7 along c). The plasmon is given for light polarised across c, where the crystal conducts best. That polarisation's ε₁ first rises through zero at 1.79 eV, but with an ε₂ of 16 that is too damped to count as a plasmon. The lowest zero that is sharp, or has little loss, is the plasmon at 20.81 eV.", "For light polarised across c, the ε₂ of the transitions between bands is already over 1 at 0.3 eV, the lowest energy that is looked at, so no onset is given. A clear window, in which it stays under 1 just above the plasmon, is looked for only where the plasmon lies under 5 eV.", "At 633 nm, depending on the polarisation, it reflects 48% across c and 52% along c, a contrast of 5 points by the unrounded values.", "The absorption of a small sphere of it in water has no strong, clear peak between 0.5 and 5 eV, but rises to 38 μm² per μm³ by 5 eV. The sphere's plasmon needs ε₁ near −3.5 and a small ε₂.", "From 4.66 eV to 5.90 eV, ε₁ is negative for one polarisation and positive for another, and that is the widest of several such stretches. But to count as hyperbolic it has to be larger in size than ε₂ in both, and no such range is 0.05 eV wide. Within that stretch it comes nearest at 5.56 eV, where ε is −2.8 + 11i across c and 4.3 + 16i along c."]}, "run_times": {"this_property": ["r²SCAN single point with independent-particle optics (8 atoms, 784 k-points, 100 bands, k·p interpolation between the k-points): 75 s on 4 vCPUs (AMD EPYC)."]}}